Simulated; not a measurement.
{"material": "Cd(0001) on Al-ended Nb₂AlC(0001) (211 MAX structure)", "family": "metal films on conducting carbides and nitrides", "design": {"metal": "Cd(0001)", "substrate": "Nb2AlC(0001):Al"}, "interface": "Cd(0001) on Al-ended Nb₂AlC(0001) (211 MAX structure)", "metal_structure": "hcp", "model": "A clean film on a clean face, at 0 K. It is strained to a common cell with at least six of its atoms to a layer, and never to a smaller one or a multiple of that, even where the two lattices match, so it usually meets the face at many different sites. The work of adhesion is the work to part them, or twice the metal's surface energy if that is less. The contact angle follows from it by the Young–Dupré equation.", "method": "r²SCAN+rVV10 with PAW at 450 eV, in the DFT code. The learned potential PET-MAD searched for the face's reconstruction and the film's placing, and DFT relaxed the lowest that it found, with the ceramic's lower half held and the film's outer layers rigid. There is no dipole correction. The metal's surface energy is for the film's own strain, by r²SCAN+rVV10, with its own PAW datasets and a smooth cutoff centred on 390 eV. The crystal was strained in the plane as the film is, and its planes' spacing was relaxed. A slab of eight such planes, with one cell in the plane and so no room to reconstruct, was relaxed, and counted from that crystal. With no strain that method gives 0.46 J/m², against 0.46 at 450 eV in the DFT code. Each material's crystal, the ceramic's surface energy and an insulator's band edges were calculated once beforehand, and aren't among this design's timed runs. The crystals and edges are from the DFT code, and a surface energy whose method isn't given above is from the DFT code.", "check_against_measurements": {"summary": "The work of adhesion was compared with published wetting, mostly read at second hand (Samsonov 1980, Xiao 1996, Nicholas 1998, Frage 2002, and others). Nearly all is of liquid drops, whose works were divided by 0.78, the median ratio of the liquids' measured tensions to the calculated surface energies. Only six pairs on these crystals were scored, too few for a verdict. Changes between Ag, Cu, Co and Ni on TiN were 0.89 J/m² off, against 1.68 for predicting none. The one change of substrate was 2.7 J/m² off, against a single doubtful angle for Co on ZrN, so the least change is supported only for a change of metal. On TiN and TiC, Ag, Cu, Co and Sn came out 0.5 to 1.2 J/m² too high. Pairs that reacted in the laboratory or were disputed were left out, though some are allowed here, such as Co on TiC. The angle was not scored, and the height is unchecked. Those six are all on the rock salt structure. Two that were found later, Cu on Mo₂C and Ag on Ti₂SnC, were missed by 0.1 and 0.2 J/m². The second was calculated to wet fully, so its value is just twice silver's surface energy. The other structures are unchecked, as are films of Sb, Bi and compounds.", "properties": {"work of adhesion": {"bar": "missed, with an error in a change of 1.30 J/m² where at most 0.45 was allowed, on 4 independent changes where 8 were needed", "least_change_taken_as_resolved": "1.5 J/m²"}}}, "warnings": ["This face's ending names its highest atoms, or an ionic crystal's highest cation, which needn't make up its whole outer plane."], "caution": "Some of these results are doubtful; see the notes after them.", "work_of_adhesion_J_per_m2": 1.03, "work_to_part_J_per_m2": 1.82, "work_to_part_before_sides_relax_J_per_m2": 1.88, "work_to_part_by_PET_MAD_J_per_m2": 1.35, "given_back_as_sides_relax_J_per_m2": {"film": 0.05, "ceramic": 0.01}, "contact_angle_degrees": 0, "metal_surface_energy_J_per_m2": 0.52, "ceramic_surface_energy_mean_of_both_faces_J_per_m2": 2.66, "first_layer_above_highest_ceramic_atom_angstrom": 2.47, "first_layer_to_nearest_ceramic_atom": {"Cd–Nb": {"least_angstrom": 4.61, "mean_angstrom": 4.83, "film_atoms": 7, "film_atoms_near_the_least": 3, "near_means_within_angstrom": 0.35}, "Cd–C": {"least_angstrom": 5.9, "mean_angstrom": 6.04, "film_atoms": 7, "film_atoms_near_the_least": 7, "near_means_within_angstrom": 0.35}, "Cd–Al": {"least_angstrom": 2.69, "mean_angstrom": 2.79, "film_atoms": 7, "film_atoms_near_the_least": 7, "near_means_within_angstrom": 0.35}}, "in_the_top_angstrom_of_a_cell_of_the_bare_face": "1 Al", "area_angstrom2": 58.2, "film_principal_strains": [0.0438, 0.0438], "angle_as_laid_between_film_shortest_in_plane_bond_and_face_shortest_repeat_degrees": 21.8, "k_mesh": [4, 4, 1], "crystals": ["Nb₂AlC is indexed in P63/mmc, with a = 3.099 Å, c = 13.924 Å, as DFT relaxed it. It started from the Materials Project's entry mp-996162, which PET-MAD relaxed first."], "structure_relaxed_by_PET_MAD": {"cell_angstrom": [[-7.747, 2.684, 0.0], [1.549, -8.051, 0.0], [0.0, 0.0, 32.999]], "elements": ["Nb", "Nb", "Nb", "Nb", "Nb", "Nb", "Nb", "C", "C", "C", "C", "C", "C", "C", "Nb", "Nb", "Nb", "Nb", "Nb", "Nb", "Nb", "Al", "Al", "Al", "Al", "Al", "Al", "Al", "Nb", "Nb", "Nb", "Nb", "Nb", "Nb", "Nb", "C", "C", "C", "C", "C", "C", "C", "Nb", "Nb", "Nb", "Nb", "Nb", "Nb", "Nb", "Al", "Al", "Al", "Al", "Al", "Al", "Al", "Cd", "Cd", "Cd", "Cd", "Cd", "Cd", "Cd", "Cd", "Cd", "Cd", "Cd", "Cd", "Cd", "Cd", "Cd", "Cd", "Cd", "Cd", "Cd", "Cd", "Cd", "Cd", "Cd", "Cd", "Cd", "Cd", "Cd", "Cd"], "positions_angstrom": [[-3.098, -3.577, 5.5], [-4.647, -0.893, 5.5], [-6.196, 1.791, 5.5], [0.001, -3.577, 5.5], [-1.548, -0.893, 5.5], [-1.548, -6.26, 5.5], [-6.196, -3.577, 5.5], [-3.098, -5.366, 6.677], [-4.647, -2.682, 6.677], [-6.197, 0.002, 6.677], [0.001, -5.366, 6.677], [-1.548, -2.682, 6.677], [-3.098, 0.002, 6.677], [-6.197, -5.366, 6.677], [-1.549, -4.471, 7.939], [-3.098, -1.787, 7.939], [-4.648, 0.896, 7.939], [-6.198, -1.787, 7.939], [0.0, -1.787, 7.939], [0.0, -7.155, 7.939], [-4.648, -4.471, 7.939], [-3.099, -3.578, 10.19], [-4.648, -0.895, 10.19], [-6.198, 1.789, 10.19], [-0.0, -3.578, 10.19], [-1.55, -0.895, 10.19], [-1.55, -6.262, 10.19], [-6.198, -3.578, 10.19], [-1.549, -4.471, 12.439], [-3.103, -1.787, 12.44], [-4.651, 0.894, 12.439], [-6.199, -1.788, 12.444], [-0.001, -1.79, 12.44], [0.0, -7.154, 12.44], [-4.651, -4.47, 12.44], [-3.101, -5.366, 13.685], [-4.652, -2.679, 13.691], [-6.202, -0.003, 13.69], [0.004, -5.366, 13.691], [-1.551, -2.684, 13.688], [-3.102, 0.003, 13.688], [-7.747, 2.686, 13.688], [-3.102, -3.577, 14.925], [-4.649, -0.891, 14.94], [-6.196, 1.786, 14.924], [-0.003, -3.58, 14.94], [-1.549, -0.893, 14.918], [-1.547, -6.258, 14.924], [-6.193, -3.579, 14.941], [-1.612, -4.484, 17.133], [-3.063, -1.766, 17.11], [-4.627, 0.955, 17.131], [-6.203, -1.789, 17.15], [-0.027, -1.77, 17.108], [-0.006, -7.188, 17.11], [-4.595, -4.529, 17.132], [-5.976, -6.521, 19.731], [-6.411, -9.562, 19.548], [-8.468, -4.665, 19.719], [-8.835, -7.757, 19.711], [-9.309, -10.781, 19.546], [-11.246, -5.838, 19.532], [-4.074, -11.563, 19.533], [-6.65, -4.878, 22.174], [-7.08, -7.988, 22.173], [-7.549, -11.024, 22.13], [-9.557, -6.066, 22.167], [-9.985, -9.139, 22.124], [-11.946, -4.136, 22.131], [-4.66, -9.888, 22.064], [-5.992, -6.571, 24.714], [-6.434, -9.638, 24.714], [-8.426, -4.654, 24.714], [-8.869, -7.721, 24.714], [-9.312, -10.788, 24.714], [-11.304, -5.804, 24.714], [-3.999, -11.555, 24.714], [-6.656, -4.909, 27.499], [-7.098, -7.976, 27.499], [-7.541, -11.044, 27.499], [-9.533, -6.06, 27.499], [-9.976, -9.127, 27.499], [-11.968, -4.142, 27.499], [-4.663, -9.893, 27.499]]}, "structure_relaxed_by_DFT": {"cell_angstrom": [[-7.747, 2.684, 0.0], [1.549, -8.051, 0.0], [0.0, 0.0, 32.999]], "elements": ["Nb", "Nb", "Nb", "Nb", "Nb", "Nb", "Nb", "C", "C", "C", "C", "C", "C", "C", "Nb", "Nb", "Nb", "Nb", "Nb", "Nb", "Nb", "Al", "Al", "Al", "Al", "Al", "Al", "Al", "Nb", "Nb", "Nb", "Nb", "Nb", "Nb", "Nb", "C", "C", "C", "C", "C", "C", "C", "Nb", "Nb", "Nb", "Nb", "Nb", "Nb", "Nb", "Al", "Al", "Al", "Al", "Al", "Al", "Al", "Cd", "Cd", "Cd", "Cd", "Cd", "Cd", "Cd", "Cd", "Cd", "Cd", "Cd", "Cd", "Cd", "Cd", "Cd", "Cd", "Cd", "Cd", "Cd", "Cd", "Cd", "Cd", "Cd", "Cd", "Cd", "Cd", "Cd", "Cd"], "positions_angstrom": [[-3.098, -3.577, 5.5], [-4.647, -0.893, 5.5], [-6.196, 1.791, 5.5], [0.001, -3.577, 5.5], [-1.548, -0.893, 5.5], [-1.548, -6.26, 5.5], [-6.196, -3.577, 5.5], [-3.098, -5.366, 6.677], [-4.647, -2.682, 6.677], [-6.197, 0.002, 6.677], [0.001, -5.366, 6.677], [-1.548, -2.682, 6.677], [-3.098, 0.002, 6.677], [-6.197, -5.366, 6.677], [-1.549, -4.471, 7.939], [-3.098, -1.787, 7.939], [-4.648, 0.896, 7.939], [-6.198, -1.787, 7.939], [0.0, -1.787, 7.939], [0.0, -7.155, 7.939], [-4.648, -4.471, 7.939], [-3.099, -3.578, 10.19], [-4.648, -0.895, 10.19], [-6.198, 1.789, 10.19], [0.0, -3.578, 10.19], [-1.55, -0.895, 10.19], [-1.55, -6.262, 10.19], [-6.198, -3.578, 10.19], [-1.544, -4.473, 12.42], [-3.1, -1.788, 12.425], [-4.649, 0.89, 12.421], [-6.196, -1.79, 12.431], [0.001, -1.792, 12.424], [0.004, -7.156, 12.424], [-4.649, -4.47, 12.421], [-3.099, -5.366, 13.662], [-4.651, -2.677, 13.678], [-6.201, -0.004, 13.677], [0.006, -5.367, 13.677], [-1.548, -2.682, 13.67], [-3.101, -0.002, 13.672], [-7.75, 2.686, 13.67], [-3.102, -3.576, 14.91], [-4.65, -0.888, 14.94], [-6.198, 1.791, 14.908], [-0.007, -3.576, 14.935], [-1.551, -0.892, 14.921], [-1.55, -6.258, 14.908], [-6.196, -3.58, 14.937], [-1.65, -4.493, 17.126], [-3.066, -1.805, 17.11], [-4.616, 1.0, 17.126], [-6.216, -1.792, 17.14], [0.006, -1.76, 17.106], [-0.024, -7.165, 17.109], [-4.569, -4.55, 17.121], [-5.977, -6.538, 19.724], [-6.429, -9.566, 19.543], [-8.471, -4.65, 19.716], [-8.848, -7.748, 19.716], [-9.319, -10.779, 19.564], [-11.244, -5.841, 19.517], [-4.083, -11.577, 19.518], [-6.64, -4.897, 22.143], [-7.085, -7.991, 22.146], [-7.536, -11.025, 22.118], [-9.543, -6.053, 22.142], [-9.981, -9.135, 22.111], [-11.944, -4.143, 22.11], [-4.648, -9.891, 22.072], [-5.991, -6.566, 24.65], [-6.434, -9.634, 24.65], [-8.426, -4.649, 24.65], [-8.869, -7.717, 24.65], [-9.312, -10.784, 24.65], [-11.304, -5.8, 24.65], [-3.999, -11.551, 24.65], [-6.655, -4.905, 27.436], [-7.098, -7.972, 27.436], [-7.541, -11.039, 27.436], [-9.533, -6.055, 27.436], [-9.976, -9.122, 27.436], [-11.968, -4.138, 27.436], [-4.663, -9.889, 27.436]]}, "work_of_adhesion_is_capped": "The calculated work to part is larger than the metal's own work of cohesion, so the work of adhesion is the latter. The work to part is the interface's, and a margin of under about 0.1 J/m² doesn't settle which would break first.", "notes_on_the_results": {"warnings": ["To fit the cell, the film's area is enlarged by over 5%. The metal's surface energy is that strained film's. The comparison with measurements used unstrained ones, so it doesn't test this one.", "The work to part, the contact angle and any cap on the work of adhesion are the strained film's too. A thick film or a drop would shed the strain, and its values would need a less strained cell."]}, "run_times": ["search of a film's placings with PET-MAD (84 atoms): 29 s on 16 vCPUs (Intel Xeon).", "r²SCAN+rVV10 relaxation of a slab, 5 runs (28 to 84 atoms): 22 to 138 s each on 16 vCPUs (AMD EPYC).", "r²SCAN+rVV10 relaxation of a metal's crystal and slab, 2 runs (2 to 8 atoms): 25 to 112 s each on 16 vCPUs (Intel Xeon)."]}